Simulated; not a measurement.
{"series": "A free film of polar orthorhombic (Pca2₁) Hf0.5Zr0.5O2 with (100) faces, 6 layers of cations thick, at its crystal's own lattice, with n × (H2O taken up) on each face of the cell", "what_changes": "the number n", "about": "These values are gathered from the members' own records, and the series may have further members that aren't given here. A pair of members is compared in the methods that have both. The methods disagree on it if two put it in opposite orders, each by more than any stated margin, and it's otherwise too close to tell if one is within that margin. Signs are counted likewise. A percentage is null where the mean size is within the margin. Agreement between methods doesn't show that they're right.", "quantities": [{"quantity": "the mean surface energy of its two faces, against free H2O at 0 K, in J/m²", "methods_and_checks": ["Single points, in VASP unless another code is named, on r²SCAN+rVV10 structures that the learned potential PET-MAD searched, at 0 K with static nuclei. One-shot HSE06 is HSE06's energy and levels on r²SCAN+rVV10's orbitals, without self-consistency. r²SCAN+rVV10's adsorption energies of water, with no vibrations, against 10 heats measured on oxides' powders: 39% off on average (our mark is 25%), and 10 are too large in size; the changes between them are 59% off (mark 50%), and 26 of 33 go the right way. This missed our marks. r²SCAN+rVV10's adsorption energies of water and ammonia, with no vibrations, against 6 from thermal desorption off single faces of TiO2 and MgO: 24% off on average (our mark is 25%), and 5 are too large in size; the changes between them are 40% off (mark 50%), and 6 of 6 go the right way. This met our marks. r²SCAN+rVV10's surface energies with water, against 7 measured on powders: 62% off on average (our mark is 25%), and 0 are too large in size; the changes between them are 92% off (mark 50%), and 13 of 17 go the right way. This missed our marks. A search with twice the effort, from another seed, found a lower form, by over 0.02 J/m², in 3 of 34 films with an ending or moved ions that keep their phase. The largest gain was 0.09 J/m², or 8% of their mean surface energy. The records give the forms so found, but a film with no such start may have missed as much."], "members": [{"member": "n = 1", "note": "The bare film that its change counts from is only metastable, 0.04 J/m² over one that has left the phase, in r²SCAN+rVV10.", "r²SCAN+rVV10": 0.558, "r²SCAN": 0.408, "PBEsol": 0.35, "LDA": 0.292, "one-shot HSE06": 0.394, "HSE06": 0.39}, {"member": "n = 2", "note": "The bare film that its change counts from is only metastable, 0.04 J/m² over one that has left the phase, in r²SCAN+rVV10.", "r²SCAN+rVV10": -0.069, "r²SCAN": -0.116, "PBEsol": -0.182, "LDA": -0.476, "one-shot HSE06": 0.008, "HSE06": 0.003}, {"member": "n = 3", "note": "The bare film that its change counts from is only metastable, 0.04 J/m² over one that has left the phase, in r²SCAN+rVV10. Some of its molecules are on no cation, and its levels depend on how those are turned, so they aren't compared.", "r²SCAN+rVV10": -0.533, "r²SCAN": -0.507, "PBEsol": -0.573, "LDA": -1.06, "one-shot HSE06": -0.307, "HSE06": -0.316}, {"member": "n = 4", "note": "The bare film that its change counts from is only metastable, 0.04 J/m² over one that has left the phase, in r²SCAN+rVV10. Some of its molecules are on no cation, and its levels depend on how those are turned, so they aren't compared.", "r²SCAN+rVV10": -1.081, "r²SCAN": -0.977, "PBEsol": -1.063, "LDA": -1.764, "one-shot HSE06": -0.701, "HSE06": -0.714}], "agreement": {"margin": 0.02, "all methods": {"on_each_member's_sign": {"agree": 3, "disagree": 0, "too_close_to_tell": 1}, "on_each_pair's_order": {"agree": 6, "disagree": 0}}, "r²SCAN against r²SCAN+rVV10": {"on_each_member's_sign": {"agree": 4, "disagree": 0}, "on_each_pair's_order": {"agree": 6, "disagree": 0}, "mean_difference": -0.0168, "mean_absolute_difference_as_percent_of_the_mean_size": 14.6, "mean_absolute_difference_in_changes_between_members_as_percent_of_their_mean_size": 15.5}, "PBEsol against r²SCAN+rVV10": {"on_each_member's_sign": {"agree": 4, "disagree": 0}, "on_each_pair's_order": {"agree": 6, "disagree": 0}, "mean_difference": -0.0857, "mean_absolute_difference_as_percent_of_the_mean_size": 16.9, "mean_absolute_difference_in_changes_between_members_as_percent_of_their_mean_size": 14.0}, "LDA against r²SCAN+rVV10": {"on_each_member's_sign": {"agree": 4, "disagree": 0}, "on_each_pair's_order": {"agree": 6, "disagree": 0}, "mean_difference": -0.471, "mean_absolute_difference_as_percent_of_the_mean_size": 84.0, "mean_absolute_difference_in_changes_between_members_as_percent_of_their_mean_size": 25.5}, "one-shot HSE06 against r²SCAN+rVV10": {"on_each_member's_sign": {"agree": 3, "disagree": 0, "too_close_to_tell": 1}, "on_each_pair's_order": {"agree": 6, "disagree": 0}, "mean_difference": 0.13, "mean_absolute_difference_as_percent_of_the_mean_size": 37.8, "mean_absolute_difference_in_changes_between_members_as_percent_of_their_mean_size": 33.1}, "HSE06 against r²SCAN+rVV10": {"on_each_member's_sign": {"agree": 3, "disagree": 0, "too_close_to_tell": 1}, "on_each_pair's_order": {"agree": 6, "disagree": 0}, "mean_difference": 0.122, "mean_absolute_difference_as_percent_of_the_mean_size": 36.8, "mean_absolute_difference_in_changes_between_members_as_percent_of_their_mean_size": 32.5}}}, {"quantity": "the film's energy over the compound's usual crystal, against free H2O at 0 K, in meV per cation", "methods_and_checks": ["Single points, in VASP unless another code is named, on r²SCAN+rVV10 structures that the learned potential PET-MAD searched, at 0 K with static nuclei. One-shot HSE06 is HSE06's energy and levels on r²SCAN+rVV10's orbitals, without self-consistency. r²SCAN+rVV10's adsorption energies of water, with no vibrations, against 10 heats measured on oxides' powders: 39% off on average (our mark is 25%), and 10 are too large in size; the changes between them are 59% off (mark 50%), and 26 of 33 go the right way. This missed our marks. r²SCAN+rVV10's adsorption energies of water and ammonia, with no vibrations, against 6 from thermal desorption off single faces of TiO2 and MgO: 24% off on average (our mark is 25%), and 5 are too large in size; the changes between them are 40% off (mark 50%), and 6 of 6 go the right way. This met our marks. r²SCAN+rVV10's surface energies with water, against 7 measured on powders: 62% off on average (our mark is 25%), and 0 are too large in size; the changes between them are 92% off (mark 50%), and 13 of 17 go the right way. This missed our marks. A search with twice the effort, from another seed, found a lower form, by over 0.02 J/m², in 3 of 34 films with an ending or moved ions that keep their phase. The largest gain was 0.09 J/m², or 8% of their mean surface energy. The records give the forms so found, but a film with no such start may have missed as much."], "members": [{"member": "n = 1", "note": "The bare film that its change counts from is only metastable, 0.04 J/m² over one that has left the phase, in r²SCAN+rVV10.", "r²SCAN+rVV10": 186.8, "r²SCAN": 162.9, "PBEsol": 148.0, "LDA": 120.7, "one-shot HSE06": 170.7, "HSE06": 170.0}, {"member": "n = 2", "note": "The bare film that its change counts from is only metastable, 0.04 J/m² over one that has left the phase, in r²SCAN+rVV10.", "r²SCAN+rVV10": 20.4, "r²SCAN": 23.9, "PBEsol": 6.8, "LDA": -83.1, "one-shot HSE06": 68.3, "HSE06": 67.3}, {"member": "n = 3", "note": "The bare film that its change counts from is only metastable, 0.04 J/m² over one that has left the phase, in r²SCAN+rVV10. Some of its molecules are on no cation, and its levels depend on how those are turned, so they aren't compared.", "r²SCAN+rVV10": -102.8, "r²SCAN": -79.8, "PBEsol": -96.9, "LDA": -237.9, "one-shot HSE06": -15.3, "HSE06": -17.3}, {"member": "n = 4", "note": "The bare film that its change counts from is only metastable, 0.04 J/m² over one that has left the phase, in r²SCAN+rVV10. Some of its molecules are on no cation, and its levels depend on how those are turned, so they aren't compared.", "r²SCAN+rVV10": -248.0, "r²SCAN": -204.6, "PBEsol": -226.7, "LDA": -424.6, "one-shot HSE06": -119.8, "HSE06": -123.0}], "agreement": {"margin": 3.0, "all methods": {"on_each_member's_sign": {"agree": 3, "disagree": 1}, "on_each_pair's_order": {"agree": 6, "disagree": 0}}, "r²SCAN against r²SCAN+rVV10": {"on_each_member's_sign": {"agree": 4, "disagree": 0}, "on_each_pair's_order": {"agree": 6, "disagree": 0}, "mean_difference": 11.5, "mean_absolute_difference_as_percent_of_the_mean_size": 16.8, "mean_absolute_difference_in_changes_between_members_as_percent_of_their_mean_size": 15.5}, "PBEsol against r²SCAN+rVV10": {"on_each_member's_sign": {"agree": 4, "disagree": 0}, "on_each_pair's_order": {"agree": 6, "disagree": 0}, "mean_difference": -6.3, "mean_absolute_difference_as_percent_of_the_mean_size": 14.3, "mean_absolute_difference_in_changes_between_members_as_percent_of_their_mean_size": 14.0}, "LDA against r²SCAN+rVV10": {"on_each_member's_sign": {"agree": 3, "disagree": 1}, "on_each_pair's_order": {"agree": 6, "disagree": 0}, "mean_difference": -120.0, "mean_absolute_difference_as_percent_of_the_mean_size": 86.3, "mean_absolute_difference_in_changes_between_members_as_percent_of_their_mean_size": 25.4}, "one-shot HSE06 against r²SCAN+rVV10": {"on_each_member's_sign": {"agree": 4, "disagree": 0}, "on_each_pair's_order": {"agree": 6, "disagree": 0}, "mean_difference": 61.9, "mean_absolute_difference_as_percent_of_the_mean_size": 50.1, "mean_absolute_difference_in_changes_between_members_as_percent_of_their_mean_size": 33.1}, "HSE06 against r²SCAN+rVV10": {"on_each_member's_sign": {"agree": 4, "disagree": 0}, "on_each_pair's_order": {"agree": 6, "disagree": 0}, "mean_difference": 60.1, "mean_absolute_difference_as_percent_of_the_mean_size": 49.1, "mean_absolute_difference_in_changes_between_members_as_percent_of_their_mean_size": 32.5}}}, {"quantity": "the film's gap, in eV", "methods_and_checks": ["Single points, in VASP unless another code is named, on r²SCAN+rVV10 structures that the learned potential PET-MAD searched, at 0 K with static nuclei. One-shot HSE06 is HSE06's energy and levels on r²SCAN+rVV10's orbitals, without self-consistency. The crystals' ionisation energies in HSE06, one-shot or self-consistent, against 9 from photoemission on oxides and GaN: 7% off on average (our mark is 10%), and 3 are too large in size; the changes between them are 71% off (mark 50%), and 24 of 27 go the right way. This missed our marks. A search with twice the effort, from another seed, found a lower form, by over 0.02 J/m², in 3 of 34 films with an ending or moved ions that keep their phase. The largest gain was 0.09 J/m², or 8% of their mean surface energy. The records give the forms so found, but a film with no such start may have missed as much. With hydrogen on the faces, the levels depend on which of several nearly tied arrangements is lowest. In 33 of our first 94 watered films with several forms, those within 0.1 eV of each other differed by over 0.5 eV in the vacuum's step, and by up to 1.9 eV, or 30% of an ionisation energy. One-shot gaps are wider than self-consistent ones by 10% in TiO2, 32% in CeO2, and within 5% of them in our other compounds that had both."], "members": [{"member": "n = 1", "note": "The bare film that its change counts from is only metastable, 0.04 J/m² over one that has left the phase, in r²SCAN+rVV10.", "r²SCAN+rVV10": 4.39, "one-shot HSE06": 5.64, "HSE06": 5.53}, {"member": "n = 2", "note": "The bare film that its change counts from is only metastable, 0.04 J/m² over one that has left the phase, in r²SCAN+rVV10.", "r²SCAN+rVV10": 4.53, "one-shot HSE06": 5.77, "HSE06": 5.66}, {"member": "n = 3", "note": "The bare film that its change counts from is only metastable, 0.04 J/m² over one that has left the phase, in r²SCAN+rVV10. Some of its molecules are on no cation, and its levels depend on how those are turned, so they aren't compared."}, {"member": "n = 4", "note": "The bare film that its change counts from is only metastable, 0.04 J/m² over one that has left the phase, in r²SCAN+rVV10. Some of its molecules are on no cation, and its levels depend on how those are turned, so they aren't compared."}], "agreement": {"margin": 0.05, "all methods": {"on_each_member's_sign": {"agree": 2, "disagree": 0}, "on_each_pair's_order": {"agree": 1, "disagree": 0}}, "one-shot HSE06 against r²SCAN+rVV10": {"on_each_member's_sign": {"agree": 2, "disagree": 0}, "on_each_pair's_order": {"agree": 1, "disagree": 0}, "mean_difference": 1.24, "mean_absolute_difference_as_percent_of_the_mean_size": 27.9, "mean_absolute_difference_in_changes_between_members_as_percent_of_their_mean_size": 7.1}, "HSE06 against r²SCAN+rVV10": {"on_each_member's_sign": {"agree": 2, "disagree": 0}, "on_each_pair's_order": {"agree": 1, "disagree": 0}, "mean_difference": 1.14, "mean_absolute_difference_as_percent_of_the_mean_size": 25.4, "mean_absolute_difference_in_changes_between_members_as_percent_of_their_mean_size": 7.1}}}, {"quantity": "the crystal's ionisation energy through the film's faces, as their mean, in eV", "methods_and_checks": ["Single points, in VASP unless another code is named, on r²SCAN+rVV10 structures that the learned potential PET-MAD searched, at 0 K with static nuclei. One-shot HSE06 is HSE06's energy and levels on r²SCAN+rVV10's orbitals, without self-consistency. The crystals' ionisation energies in HSE06, one-shot or self-consistent, against 9 from photoemission on oxides and GaN: 7% off on average (our mark is 10%), and 3 are too large in size; the changes between them are 71% off (mark 50%), and 24 of 27 go the right way. This missed our marks. A search with twice the effort, from another seed, found a lower form, by over 0.02 J/m², in 3 of 34 films with an ending or moved ions that keep their phase. The largest gain was 0.09 J/m², or 8% of their mean surface energy. The records give the forms so found, but a film with no such start may have missed as much. With hydrogen on the faces, the levels depend on which of several nearly tied arrangements is lowest. In 33 of our first 94 watered films with several forms, those within 0.1 eV of each other differed by over 0.5 eV in the vacuum's step, and by up to 1.9 eV, or 30% of an ionisation energy. One-shot gaps are wider than self-consistent ones by 10% in TiO2, 32% in CeO2, and within 5% of them in our other compounds that had both."], "members": [{"member": "n = 1", "note": "The bare film that its change counts from is only metastable, 0.04 J/m² over one that has left the phase, in r²SCAN+rVV10.", "r²SCAN+rVV10": 7.19, "one-shot HSE06": 7.94, "HSE06": 7.94}, {"member": "n = 2", "note": "The bare film that its change counts from is only metastable, 0.04 J/m² over one that has left the phase, in r²SCAN+rVV10.", "r²SCAN+rVV10": 6.25, "one-shot HSE06": 7.0, "HSE06": 6.98}, {"member": "n = 3", "note": "The bare film that its change counts from is only metastable, 0.04 J/m² over one that has left the phase, in r²SCAN+rVV10. Some of its molecules are on no cation, and its levels depend on how those are turned, so they aren't compared."}, {"member": "n = 4", "note": "The bare film that its change counts from is only metastable, 0.04 J/m² over one that has left the phase, in r²SCAN+rVV10. Some of its molecules are on no cation, and its levels depend on how those are turned, so they aren't compared."}], "agreement": {"margin": 0.05, "all methods": {"on_each_member's_sign": {"agree": 2, "disagree": 0}, "on_each_pair's_order": {"agree": 1, "disagree": 0}}, "one-shot HSE06 against r²SCAN+rVV10": {"on_each_member's_sign": {"agree": 2, "disagree": 0}, "on_each_pair's_order": {"agree": 1, "disagree": 0}, "mean_difference": 0.75, "mean_absolute_difference_as_percent_of_the_mean_size": 11.2, "mean_absolute_difference_in_changes_between_members_as_percent_of_their_mean_size": 0.0}, "HSE06 against r²SCAN+rVV10": {"on_each_member's_sign": {"agree": 2, "disagree": 0}, "on_each_pair's_order": {"agree": 1, "disagree": 0}, "mean_difference": 0.74, "mean_absolute_difference_as_percent_of_the_mean_size": 11.0, "mean_absolute_difference_in_changes_between_members_as_percent_of_their_mean_size": 2.1}}}, {"quantity": "the energy of the change from the bare film, against free H2O at 0 K, in eV for each (H2O taken up)", "methods_and_checks": ["Single points, in VASP unless another code is named, on r²SCAN+rVV10 structures that the learned potential PET-MAD searched, at 0 K with static nuclei. One-shot HSE06 is HSE06's energy and levels on r²SCAN+rVV10's orbitals, without self-consistency. r²SCAN+rVV10's adsorption energies of water, with no vibrations, against 10 heats measured on oxides' powders: 39% off on average (our mark is 25%), and 10 are too large in size; the changes between them are 59% off (mark 50%), and 26 of 33 go the right way. This missed our marks. r²SCAN+rVV10's adsorption energies of water and ammonia, with no vibrations, against 6 from thermal desorption off single faces of TiO2 and MgO: 24% off on average (our mark is 25%), and 5 are too large in size; the changes between them are 40% off (mark 50%), and 6 of 6 go the right way. This met our marks. r²SCAN+rVV10's surface energies with water, against 7 measured on powders: 62% off on average (our mark is 25%), and 0 are too large in size; the changes between them are 92% off (mark 50%), and 13 of 17 go the right way. This missed our marks. A search with twice the effort, from another seed, found a lower form, by over 0.02 J/m², in 3 of 34 films with an ending or moved ions that keep their phase. The largest gain was 0.09 J/m², or 8% of their mean surface energy. The records give the forms so found, but a film with no such start may have missed as much."], "members": [{"member": "n = 1", "note": "The bare film that its change counts from is only metastable, 0.04 J/m² over one that has left the phase, in r²SCAN+rVV10.", "r²SCAN+rVV10": -2.094, "r²SCAN": -1.9, "PBEsol": -1.901, "LDA": -2.436, "one-shot HSE06": -1.683, "HSE06": -1.685}, {"member": "n = 2", "note": "The bare film that its change counts from is only metastable, 0.04 J/m² over one that has left the phase, in r²SCAN+rVV10.", "r²SCAN+rVV10": -1.546, "r²SCAN": -1.367, "PBEsol": -1.374, "LDA": -1.829, "one-shot HSE06": -1.149, "HSE06": -1.151}, {"member": "n = 3", "note": "The bare film that its change counts from is only metastable, 0.04 J/m² over one that has left the phase, in r²SCAN+rVV10. Some of its molecules are on no cation, and its levels depend on how those are turned, so they aren't compared.", "r²SCAN+rVV10": -1.277, "r²SCAN": -1.119, "PBEsol": -1.123, "LDA": -1.529, "one-shot HSE06": -0.933, "HSE06": -0.936}, {"member": "n = 4", "note": "The bare film that its change counts from is only metastable, 0.04 J/m² over one that has left the phase, in r²SCAN+rVV10. Some of its molecules are on no cation, and its levels depend on how those are turned, so they aren't compared.", "r²SCAN+rVV10": -1.176, "r²SCAN": -1.026, "PBEsol": -1.037, "LDA": -1.427, "one-shot HSE06": -0.857, "HSE06": -0.861}], "agreement": {"margin": 0.03, "all methods": {"on_each_member's_sign": {"agree": 4, "disagree": 0}, "on_each_pair's_order": {"agree": 6, "disagree": 0}}, "r²SCAN against r²SCAN+rVV10": {"on_each_member's_sign": {"agree": 4, "disagree": 0}, "on_each_pair's_order": {"agree": 6, "disagree": 0}, "mean_difference": 0.17, "mean_absolute_difference_as_percent_of_the_mean_size": 11.2, "mean_absolute_difference_in_changes_between_members_as_percent_of_their_mean_size": 5.1}, "PBEsol against r²SCAN+rVV10": {"on_each_member's_sign": {"agree": 4, "disagree": 0}, "on_each_pair's_order": {"agree": 6, "disagree": 0}, "mean_difference": 0.164, "mean_absolute_difference_as_percent_of_the_mean_size": 10.8, "mean_absolute_difference_in_changes_between_members_as_percent_of_their_mean_size": 6.0}, "LDA against r²SCAN+rVV10": {"on_each_member's_sign": {"agree": 4, "disagree": 0}, "on_each_pair's_order": {"agree": 6, "disagree": 0}, "mean_difference": -0.282, "mean_absolute_difference_as_percent_of_the_mean_size": 18.5, "mean_absolute_difference_in_changes_between_members_as_percent_of_their_mean_size": 10.1}, "one-shot HSE06 against r²SCAN+rVV10": {"on_each_member's_sign": {"agree": 4, "disagree": 0}, "on_each_pair's_order": {"agree": 6, "disagree": 0}, "mean_difference": 0.368, "mean_absolute_difference_as_percent_of_the_mean_size": 24.1, "mean_absolute_difference_in_changes_between_members_as_percent_of_their_mean_size": 10.9}, "HSE06 against r²SCAN+rVV10": {"on_each_member's_sign": {"agree": 4, "disagree": 0}, "on_each_pair's_order": {"agree": 6, "disagree": 0}, "mean_difference": 0.365, "mean_absolute_difference_as_percent_of_the_mean_size": 24.0, "mean_absolute_difference_in_changes_between_members_as_percent_of_their_mean_size": 11.1}}}, {"quantity": "the mean surface stress, in N/m", "methods_and_checks": ["Single points, in VASP unless another code is named, on r²SCAN+rVV10 structures that the learned potential PET-MAD searched, at 0 K with static nuclei. One-shot HSE06 is HSE06's energy and levels on r²SCAN+rVV10's orbitals, without self-consistency. It hasn't been checked against measurements. A search with twice the effort, from another seed, found a lower form, by over 0.02 J/m², in 3 of 34 films with an ending or moved ions that keep their phase. The largest gain was 0.09 J/m², or 8% of their mean surface energy. The records give the forms so found, but a film with no such start may have missed as much."], "members": [{"member": "n = 1", "note": "The bare film that its change counts from is only metastable, 0.04 J/m² over one that has left the phase, in r²SCAN+rVV10.", "r²SCAN+rVV10": -0.83}, {"member": "n = 2", "note": "The bare film that its change counts from is only metastable, 0.04 J/m² over one that has left the phase, in r²SCAN+rVV10.", "r²SCAN+rVV10": -0.36}, {"member": "n = 3", "note": "The bare film that its change counts from is only metastable, 0.04 J/m² over one that has left the phase, in r²SCAN+rVV10. Some of its molecules are on no cation, and its levels depend on how those are turned, so they aren't compared.", "r²SCAN+rVV10": -0.96}, {"member": "n = 4", "note": "The bare film that its change counts from is only metastable, 0.04 J/m² over one that has left the phase, in r²SCAN+rVV10. Some of its molecules are on no cation, and its levels depend on how those are turned, so they aren't compared.", "r²SCAN+rVV10": -0.96}]}, {"quantity": "the vacuum's level beside the polarisation's negative face, over that beside its positive one, in eV", "methods_and_checks": ["Single points, in VASP unless another code is named, on r²SCAN+rVV10 structures that the learned potential PET-MAD searched, at 0 K with static nuclei. One-shot HSE06 is HSE06's energy and levels on r²SCAN+rVV10's orbitals, without self-consistency. It hasn't been checked against measurements. A search with twice the effort, from another seed, found a lower form, by over 0.02 J/m², in 3 of 34 films with an ending or moved ions that keep their phase. The largest gain was 0.09 J/m², or 8% of their mean surface energy. The records give the forms so found, but a film with no such start may have missed as much. With hydrogen on the faces, the levels depend on which of several nearly tied arrangements is lowest. In 33 of our first 94 watered films with several forms, those within 0.1 eV of each other differed by over 0.5 eV in the vacuum's step, and by up to 1.9 eV, or 30% of an ionisation energy."], "members": [{"member": "n = 1", "note": "The bare film that its change counts from is only metastable, 0.04 J/m² over one that has left the phase, in r²SCAN+rVV10.", "r²SCAN+rVV10": 0.21, "r²SCAN": 0.21, "PBEsol": 0.18, "LDA": 0.18}, {"member": "n = 2", "note": "The bare film that its change counts from is only metastable, 0.04 J/m² over one that has left the phase, in r²SCAN+rVV10.", "r²SCAN+rVV10": 0.36, "r²SCAN": 0.36, "PBEsol": 0.34, "LDA": 0.33}], "agreement": {"margin": 0.05, "all methods": {"on_each_member's_sign": {"agree": 2, "disagree": 0}, "on_each_pair's_order": {"agree": 1, "disagree": 0}}, "r²SCAN against r²SCAN+rVV10": {"on_each_member's_sign": {"agree": 2, "disagree": 0}, "on_each_pair's_order": {"agree": 1, "disagree": 0}, "mean_difference": 0.0, "mean_absolute_difference_as_percent_of_the_mean_size": 0.0, "mean_absolute_difference_in_changes_between_members_as_percent_of_their_mean_size": 0.0}, "PBEsol against r²SCAN+rVV10": {"on_each_member's_sign": {"agree": 2, "disagree": 0}, "on_each_pair's_order": {"agree": 1, "disagree": 0}, "mean_difference": -0.025, "mean_absolute_difference_as_percent_of_the_mean_size": 8.8, "mean_absolute_difference_in_changes_between_members_as_percent_of_their_mean_size": 6.7}, "LDA against r²SCAN+rVV10": {"on_each_member's_sign": {"agree": 2, "disagree": 0}, "on_each_pair's_order": {"agree": 1, "disagree": 0}, "mean_difference": -0.03, "mean_absolute_difference_as_percent_of_the_mean_size": 10.5, "mean_absolute_difference_in_changes_between_members_as_percent_of_their_mean_size": 0.0}}}, {"quantity": "the polar shift in the film's middle, as a percentage of the crystal's", "methods_and_checks": ["Single points, in VASP unless another code is named, on r²SCAN+rVV10 structures that the learned potential PET-MAD searched, at 0 K with static nuclei. One-shot HSE06 is HSE06's energy and levels on r²SCAN+rVV10's orbitals, without self-consistency. It hasn't been checked against measurements. A search with twice the effort, from another seed, found a lower form, by over 0.02 J/m², in 3 of 34 films with an ending or moved ions that keep their phase. The largest gain was 0.09 J/m², or 8% of their mean surface energy. The records give the forms so found, but a film with no such start may have missed as much. With hydrogen on the faces, the levels depend on which of several nearly tied arrangements is lowest. In 33 of our first 94 watered films with several forms, those within 0.1 eV of each other differed by over 0.5 eV in the vacuum's step, and by up to 1.9 eV, or 30% of an ionisation energy."], "members": [{"member": "n = 1", "note": "The bare film that its change counts from is only metastable, 0.04 J/m² over one that has left the phase, in r²SCAN+rVV10.", "r²SCAN+rVV10": 97.0}, {"member": "n = 2", "note": "The bare film that its change counts from is only metastable, 0.04 J/m² over one that has left the phase, in r²SCAN+rVV10.", "r²SCAN+rVV10": 97.0}, {"member": "n = 3", "note": "The bare film that its change counts from is only metastable, 0.04 J/m² over one that has left the phase, in r²SCAN+rVV10. Some of its molecules are on no cation, and its levels depend on how those are turned, so they aren't compared.", "r²SCAN+rVV10": 100.0}, {"member": "n = 4", "note": "The bare film that its change counts from is only metastable, 0.04 J/m² over one that has left the phase, in r²SCAN+rVV10. Some of its molecules are on no cation, and its levels depend on how those are turned, so they aren't compared.", "r²SCAN+rVV10": 101.0}]}]}